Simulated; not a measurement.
{"material": "amorphous Ti₀.₆Al₀.₄O₁.₈ on Ge", "family": "amorphous insulators on silicon, germanium and other cubic channels", "design": {"channel": "Ge", "host": "Ti", "guest": "Al", "share": 0.4, "nitrogen": 0}, "what": "one periodic stack of amorphous Ti₀.₆Al₀.₄O₁.₈ and Ge(001), with two interfaces", "formula": "Al20Ti30Ge88O106", "method": "A stack is periodic, with two abrupt interfaces on Ge(001), and has no native oxide, interlayer, hydrogen or fixed charge. The insulator has just enough extra anions to take the electrons of the faces' cut bonds. The insulator was melted and quenched between the faces by the learned potential PET-MAD, with every mass set to 25 u, under restraints that keep the channel whole, its back bonds free of anions, the anions apart and the film unpolarised. Then r²SCAN relaxed it for up to about eight steps at one k-point, with the channel's inner planes held, and lined up the two sides by the potentials at their atoms. The insulator's edges are medians over 6 cells of the glass alone, which PET-MAD quenched and r²SCAN relaxed. They are from PBE0 with 1/ε∞ of exact exchange, in one snapshot of PET-MAD's zero-point and 300 K vibrations. The channel's edges are HSE06's at r²SCAN's lattice, with the valence edge raised as spin–orbit coupling raises r²SCAN's. The code is our DFT code, but for the channel's lattice and spin–orbit shift and the glass's ε∞, which are VASP's.", "check_against_measurements": {"summary": "This method failed its check, against internal photoemission from one group on 12 channels and photoemission from seven groups on silicon. Between channels, a change in the insulator's conduction edge over the channel's valence edge was 0.68 eV off (root mean square), where 0.5 was allowed and predicting no change gives 0.70. A change of insulator was 0.69 eV off for electrons, against 0.64, and 0.87 for holes, against 0.92. Without silica, both were about twice as far off as predicting no change. Against internal photoemission, the conduction edges of insulators other than silica lay 0.5 eV too low on silicon, on average, and 0.5 eV too high on germanium. Barriers for holes were 0.7 eV too high on average, and Al₂O₃'s and HfO₂'s on silicon 0.9 to 2.3 eV too high. Nine of the alloy channels weren't compared, SiGe among them. The channel's gap, which the barrier for electrons subtracts, is unchecked, as are the density, the permittivity and the bonds.", "properties": {}}, "caveats": ["The potential feels no long-range field, and it sets where the ions near the interface end up, and so the interface's dipole. Melting eight pairs again in r²SCAN moved their mean barriers by up to 0.7 eV, and the standard errors leave that out.", "A stack has a gap if r²SCAN gives it over 0.3 eV at its one k-point. The others are averaged in, and the mean is unsound if they are the majority.", "By our own rule, a cell is partly crystallised if its cations' strongest Bragg peak is over half a perfect crystal's. Glassy ones have 0.15 to 0.4 of it, and some lie between.", "The hybrid's gaps of these glasses can miss those of real films by about 2 eV either way. Silica's is 9.9 eV against a measured 8.9 (Afanas'ev and Stesmans, 2000)."], "this_stack": {"electron_barrier_ev": 1.226, "hole_barrier_ev": 3.502, "r2scan_gap_at_one_k_point_ev": 0.555}, "mean_of_all_stacks": {"electron_barrier_ev": 1.26, "hole_barrier_ev": 3.468, "percent_with_a_gap": 100.0}, "partly_crystallised": false, "strongest_bragg_peak_of_the_cations": 0.18, "mean_atom_of_the_channel_faces": {"bonds_to_insulator_anions": 2.062, "bonds_to_insulator_cations": 0.062, "bonds_along_the_face": 0.0, "share_with_under_four_bonds": 0.0}, "largest_force_left_ev_angstrom": 0.113, "quench_ps": 14.1, "structure_from_learned_potential": {"lattice_angstrom": [[11.361, 0.0, 0.0], [0.0, 11.361, 0.0], [0.0, 0.0, 31.775]], "sites_fractional": [["Ge", 0.0616, 0.0487, 0.4576], ["Ge", 0.2597, 0.2571, 0.4407], ["Ge", 0.0103, 0.512, 0.4414], ["Ge", 0.2169, 0.72, 0.467], ["Ge", 0.5393, 0.0202, 0.4539], ["Ge", 0.7499, 0.2347, 0.451], ["Ge", 0.464, 0.4627, 0.4471], ["Ge", 0.7493, 0.7774, 0.4522], ["Ge", 0.1333, 0.3829, 0.3978], ["Ge", 0.3873, 0.1177, 0.4052], ["Ge", 0.1331, 0.8773, 0.4102], ["Ge", 0.3629, 0.6256, 0.4071], ["Ge", 0.6279, 0.3719, 0.4057], ["Ge", 0.8948, 0.1229, 0.408], ["Ge", 0.621, 0.8797, 0.4024], ["Ge", 0.8679, 0.6365, 0.4053], ["Ge", 0.0006, 0.2529, 0.3586], ["Ge", 0.2542, 0.9968, 0.3606], ["Ge", 0.001, 0.7582, 0.361], ["Ge", 0.2559, 0.507, 0.3558], ["Ge", 0.5041, 0.2483, 0.3591], ["Ge", 0.7577, 0.0027, 0.3602], ["Ge", 0.4951, 0.7484, 0.3604], ["Ge", 0.7493, 0.5026, 0.3604], ["Ge", 0.125, 0.125, 0.3128], ["Ge", 0.375, 0.375, 0.3128], ["Ge", 0.125, 0.625, 0.3128], ["Ge", 0.375, 0.875, 0.3128], ["Ge", 0.625, 0.125, 0.3128], ["Ge", 0.875, 0.375, 0.3128], ["Ge", 0.625, 0.625, 0.3128], ["Ge", 0.875, 0.875, 0.3128], ["Ge", 0.0, 0.0, 0.2682], ["Ge", 0.25, 0.25, 0.2682], ["Ge", 0.0, 0.5, 0.2682], ["Ge", 0.25, 0.75, 0.2682], ["Ge", 0.5, 0.0, 0.2682], ["Ge", 0.75, 0.25, 0.2682], ["Ge", 0.5, 0.5, 0.2682], ["Ge", 0.75, 0.75, 0.2682], ["Ge", 0.125, 0.375, 0.2235], ["Ge", 0.375, 0.125, 0.2235], ["Ge", 0.125, 0.875, 0.2235], ["Ge", 0.375, 0.625, 0.2235], ["Ge", 0.625, 0.375, 0.2235], ["Ge", 0.875, 0.125, 0.2235], ["Ge", 0.625, 0.875, 0.2235], ["Ge", 0.875, 0.625, 0.2235], ["Ge", 0.0, 0.25, 0.1788], ["Ge", 0.25, 0.0, 0.1788], ["Ge", 0.0, 0.75, 0.1788], ["Ge", 0.25, 0.5, 0.1788], ["Ge", 0.5, 0.25, 0.1788], ["Ge", 0.75, 0.0, 0.1788], ["Ge", 0.5, 0.75, 0.1788], ["Ge", 0.75, 0.5, 0.1788], ["Ge", 0.125, 0.125, 0.1341], ["Ge", 0.375, 0.375, 0.1341], ["Ge", 0.125, 0.625, 0.1341], ["Ge", 0.375, 0.875, 0.1341], ["Ge", 0.625, 0.125, 0.1341], ["Ge", 0.875, 0.375, 0.1341], ["Ge", 0.625, 0.625, 0.1341], ["Ge", 0.875, 0.875, 0.1341], ["Ge", 0.002, 0.9994, 0.0897], ["Ge", 0.2549, 0.2431, 0.0902], ["Ge", 0.0046, 0.4985, 0.092], ["Ge", 0.2498, 0.749, 0.0902], ["Ge", 0.504, 0.9999, 0.087], ["Ge", 0.7509, 0.2461, 0.0878], ["Ge", 0.5036, 0.5023, 0.09], ["Ge", 0.7506, 0.747, 0.0878], ["Ge", 0.1347, 0.3776, 0.0503], ["Ge", 0.3784, 0.1267, 0.0425], ["Ge", 0.1325, 0.8793, 0.0464], ["Ge", 0.3783, 0.6286, 0.0472], ["Ge", 0.6288, 0.3804, 0.0456], ["Ge", 0.8763, 0.1147, 0.0433], ["Ge", 0.629, 0.8735, 0.0415], ["Ge", 0.8843, 0.618, 0.047], ["Ge", 0.9994, 0.2639, 0.0083], ["Ge", 0.2675, 0.9846, 0.9987], ["Ge", 0.9954, 0.7612, 0.0055], ["Ge", 0.2719, 0.4841, 0.0056], ["Ge", 0.4818, 0.2811, 0.0027], ["Ge", 0.7764, 0.9682, 0.9953], ["Ge", 0.4764, 0.7699, 0.0009], ["Ge", 0.7799, 0.4795, 0.0019], ["O", 0.9095, 0.4299, 0.9008], ["Ti", 0.0163, 0.0539, 0.6164], ["O", 0.5108, 0.5338, 0.6743], ["O", 0.1385, 0.1454, 0.6481], ["Ti", 0.092, 0.1024, 0.8036], ["Al", 0.1978, 0.6476, 0.618], ["O", 0.6333, 0.1403, 0.4675], ["O", 0.9091, 0.6432, 0.5905], ["O", 0.658, 0.428, 0.8975], ["O", 0.3816, 0.2182, 0.583], ["O", 0.8146, 0.5254, 0.6804], ["Ti", 0.1659, 0.512, 0.8199], ["O", 0.4286, 0.7266, 0.7269], ["O", 0.3555, 0.0527, 0.6355], ["O", 0.0917, 0.7134, 0.6533], ["Ti", 0.1436, 0.8858, 0.5545], ["O", 0.968, 0.1612, 0.8949], ["Al", 0.5433, 0.4331, 0.8593], ["Al", 0.8829, 0.4135, 0.522], ["Ti", 0.5322, 0.3685, 0.6715], ["O", 0.9048, 0.1416, 0.5911], ["Al", 0.6203, 0.2818, 0.9136], ["O", 0.2517, 0.1408, 0.8118], ["O", 0.5182, 0.692, 0.9558], ["Ti", 0.2883, 0.2727, 0.7667], ["O", 0.4656, 0.8268, 0.7913], ["Al", 0.7852, 0.5299, 0.9018], ["O", 0.8212, 0.375, 0.7796], ["O", 0.0556, 0.2444, 0.9569], ["O", 0.5611, 0.2326, 0.9602], ["Ti", 0.913, 0.6651, 0.8396], ["Al", 0.9535, 0.7923, 0.9146], ["O", 0.1837, 0.3645, 0.8013], ["O", 0.704, 0.7764, 0.5089], ["O", 0.9557, 0.415, 0.6334], ["O", 0.3388, 0.7042, 0.6243], ["Ti", 0.1657, 0.6368, 0.9173], ["Al", 0.8759, 0.9093, 0.7802], ["O", 0.0233, 0.5801, 0.8106], ["O", 0.2659, 0.8525, 0.8232], ["O", 0.6024, 0.4297, 0.8073], ["O", 0.6799, 0.1896, 0.783], ["O", 0.5335, 0.9647, 0.5853], ["O", 0.8575, 0.0513, 0.7519], ["Al", 0.1198, 0.8813, 0.8417], ["O", 0.8674, 0.7968, 0.8178], ["O", 0.1157, 0.3566, 0.6888], ["O", 0.1819, 0.8416, 0.5018], ["O", 0.0508, 0.7329, 0.9535], ["Al", 0.7421, 0.4963, 0.7963], ["O", 0.6403, 0.1786, 0.5773], ["Ti", 0.7803, 0.4588, 0.6164], ["O", 0.8042, 0.2627, 0.5044], ["O", 0.3943, 0.4793, 0.5672], ["O", 0.7815, 0.5588, 0.8442], ["O", 0.2614, 0.5868, 0.6875], ["O", 0.1688, 0.5258, 0.8777], ["O", 0.3736, 0.3824, 0.984], ["Ti", 0.4264, 0.0834, 0.6873], ["Al", 0.1334, 0.666, 0.7048], ["O", 0.4962, 0.7359, 0.5566], ["Ti", 0.7821, 0.1704, 0.5545], ["O", 0.8486, 0.8974, 0.4577], ["Ti", 0.9101, 0.2935, 0.9239], ["Ti", 0.0065, 0.637, 0.5365], ["O", 0.0216, 0.4647, 0.5488], ["Al", 0.2445, 0.1471, 0.6046], ["O", 0.427, 0.27, 0.7983], ["O", 0.1814, 0.2921, 0.589], ["O", 0.5029, 0.2826, 0.875], ["O", 0.8448, 0.5715, 0.5187], ["O", 0.9643, 0.0542, 0.6748], ["O", 0.1646, 0.1636, 0.4721], ["O", 0.7556, 0.0373, 0.8474], ["O", 0.7312, 0.9652, 0.6686], ["O", 0.3577, 0.3575, 0.4685], ["O", 0.5298, 0.1823, 0.6566], ["Ti", 0.4222, 0.9199, 0.8413], ["Al", 0.2571, 0.4293, 0.6838], ["Ti", 0.8131, 0.6797, 0.7138], ["O", 0.0625, 0.7616, 0.8724], ["Ti", 0.0617, 0.197, 0.6967], ["O", 0.3652, 0.3654, 0.6496], ["O", 0.1252, 0.0251, 0.8643], ["O", 0.8686, 0.6727, 0.8989], ["O", 0.2877, 0.8766, 0.5759], ["Al", 0.9664, 0.7553, 0.6234], ["O", 0.248, 0.2231, 0.891], ["O", 0.8801, 0.8511, 0.9839], ["O", 0.343, 0.1592, 0.7232], ["O", 0.7645, 0.2228, 0.9135], ["O", 0.9221, 0.9354, 0.9039], ["O", 0.9373, 0.7846, 0.5301], ["O", 0.1953, 0.5492, 0.9643], ["Ti", 0.564, 0.845, 0.7444], ["Ti", 0.6922, 0.8287, 0.6461], ["O", 0.3179, 0.3906, 0.7327], ["O", 0.3752, 0.8798, 0.9832], ["O", 0.841, 0.7583, 0.6561], ["O", 0.2966, 0.7189, 0.912], ["O", 0.5017, 0.9646, 0.7164], ["O", 0.0837, 0.6205, 0.4794], ["O", 0.0045, 0.8952, 0.6027], ["O", 0.1258, 0.705, 0.5715], ["Al", 0.6554, 0.0468, 0.8054], ["O", 0.5306, 0.9503, 0.5024], ["Al", 0.5681, 0.3007, 0.7768], ["O", 0.033, 0.9469, 0.7988], ["O", 0.3677, 0.0339, 0.8791], ["O", 0.468, 0.5595, 0.8732], ["Ti", 0.8503, 0.2261, 0.7687], ["O", 0.5687, 0.3357, 0.7236], ["O", 0.8134, 0.3642, 0.5708], ["O", 0.7151, 0.8213, 0.5864], ["O", 0.3089, 0.6435, 0.5044], ["O", 0.1873, 0.7645, 0.742], ["O", 0.0117, 0.0086, 0.5091], ["O", 0.5077, 0.0475, 0.821], ["O", 0.6671, 0.3739, 0.64], ["O", 0.6682, 0.7529, 0.7064], ["O", 0.7353, 0.0152, 0.9459], ["O", 0.7758, 0.6119, 0.7618], ["Al", 0.3178, 0.3741, 0.5955], ["Ti", 0.4283, 0.6635, 0.6742], ["Ti", 0.5036, 0.1262, 0.6015], ["Ti", 0.3136, 0.7463, 0.7752], ["O", 0.0132, 0.5724, 0.7165], ["O", 0.9397, 0.4035, 0.4704], ["Ti", 0.4314, 0.8276, 0.5953], ["O", 0.8775, 0.354, 0.9858], ["O", 0.6906, 0.5741, 0.5886], ["O", 0.9186, 0.278, 0.7142], ["Ti", 0.8254, 0.0563, 0.8968], ["Al", 0.855, 0.9757, 0.7023], ["O", 0.7534, 0.5543, 0.9566], ["Ti", 0.371, 0.1745, 0.8538], ["Ti", 0.9508, 0.4401, 0.6917], ["O", 0.5018, 0.8234, 0.876], ["O", 0.7682, 0.0061, 0.5359], ["Ti", 0.4356, 0.594, 0.5325], ["O", 0.964, 0.1954, 0.8082], ["O", 0.5246, 0.7895, 0.646], ["O", 0.1921, 0.4937, 0.616], ["Ti", 0.4525, 0.6918, 0.9027], ["O", 0.8867, 0.8354, 0.7297], ["O", 0.1477, 0.0488, 0.5778], ["O", 0.6857, 0.9169, 0.7752], ["Al", 0.8838, 0.9215, 0.5103], ["Ti", 0.1365, 0.1264, 0.9103], ["O", 0.2852, 0.6083, 0.7996], ["Al", 0.6358, 0.9059, 0.5413], ["O", 0.1901, 0.0359, 0.9548], ["Ti", 0.7689, 0.6768, 0.5564], ["Al", 0.0755, 0.4048, 0.5962], ["O", 0.1221, 0.1566, 0.7463], ["O", 0.5296, 0.5279, 0.4924]]}, "structure_after_r2scan": {"lattice_angstrom": [[11.361, 0.0, 0.0], [0.0, 11.361, 0.0], [0.0, 0.0, 31.775]], "sites_fractional": [["Ge", 0.0526, 0.0484, 0.4533], ["Ge", 0.2534, 0.2553, 0.4376], ["Ge", 0.0032, 0.5082, 0.439], ["Ge", 0.2038, 0.7224, 0.4613], ["Ge", 0.53, 0.0171, 0.4492], ["Ge", 0.7406, 0.2318, 0.4464], ["Ge", 0.4563, 0.4625, 0.4436], ["Ge", 0.7446, 0.7761, 0.4478], ["Ge", 0.128, 0.3825, 0.3963], ["Ge", 0.3809, 0.1173, 0.4031], ["Ge", 0.1266, 0.8782, 0.4087], ["Ge", 0.3547, 0.624, 0.4056], ["Ge", 0.623, 0.3735, 0.4048], ["Ge", 0.8888, 0.124, 0.4063], ["Ge", 0.6152, 0.8768, 0.3996], ["Ge", 0.8635, 0.6336, 0.4039], ["Ge", 0.9976, 0.251, 0.3571], ["Ge", 0.2511, 0.9945, 0.359], ["Ge", 0.9985, 0.7562, 0.3599], ["Ge", 0.2533, 0.5042, 0.3543], ["Ge", 0.5023, 0.2472, 0.358], ["Ge", 0.7554, 0.0009, 0.359], ["Ge", 0.4907, 0.7433, 0.3586], ["Ge", 0.7464, 0.5007, 0.3588], ["Ge", 0.125, 0.125, 0.3128], ["Ge", 0.375, 0.375, 0.3128], ["Ge", 0.125, 0.625, 0.3128], ["Ge", 0.375, 0.875, 0.3128], ["Ge", 0.625, 0.125, 0.3128], ["Ge", 0.875, 0.375, 0.3128], ["Ge", 0.625, 0.625, 0.3128], ["Ge", 0.875, 0.875, 0.3128], ["Ge", 0.0, 0.0, 0.2682], ["Ge", 0.25, 0.25, 0.2682], ["Ge", 0.0, 0.5, 0.2682], ["Ge", 0.25, 0.75, 0.2682], ["Ge", 0.5, 0.0, 0.2682], ["Ge", 0.75, 0.25, 0.2682], ["Ge", 0.5, 0.5, 0.2682], ["Ge", 0.75, 0.75, 0.2682], ["Ge", 0.125, 0.375, 0.2235], ["Ge", 0.375, 0.125, 0.2235], ["Ge", 0.125, 0.875, 0.2235], ["Ge", 0.375, 0.625, 0.2235], ["Ge", 0.625, 0.375, 0.2235], ["Ge", 0.875, 0.125, 0.2235], ["Ge", 0.625, 0.875, 0.2235], ["Ge", 0.875, 0.625, 0.2235], ["Ge", 0.0, 0.25, 0.1788], ["Ge", 0.25, 0.0, 0.1788], ["Ge", 0.0, 0.75, 0.1788], ["Ge", 0.25, 0.5, 0.1788], ["Ge", 0.5, 0.25, 0.1788], ["Ge", 0.75, 0.0, 0.1788], ["Ge", 0.5, 0.75, 0.1788], ["Ge", 0.75, 0.5, 0.1788], ["Ge", 0.125, 0.125, 0.1341], ["Ge", 0.375, 0.375, 0.1341], ["Ge", 0.125, 0.625, 0.1341], ["Ge", 0.375, 0.875, 0.1341], ["Ge", 0.625, 0.125, 0.1341], ["Ge", 0.875, 0.375, 0.1341], ["Ge", 0.625, 0.625, 0.1341], ["Ge", 0.875, 0.875, 0.1341], ["Ge", 0.0006, 0.9997, 0.0891], ["Ge", 0.2523, 0.2453, 0.0895], ["Ge", 0.0025, 0.5004, 0.0914], ["Ge", 0.2484, 0.7501, 0.0895], ["Ge", 0.5023, 0.0007, 0.0863], ["Ge", 0.7502, 0.2457, 0.0874], ["Ge", 0.5019, 0.5036, 0.0893], ["Ge", 0.7483, 0.7489, 0.0874], ["Ge", 0.1303, 0.3787, 0.0482], ["Ge", 0.3742, 0.1268, 0.0409], ["Ge", 0.1285, 0.8788, 0.0441], ["Ge", 0.3744, 0.6289, 0.0449], ["Ge", 0.6247, 0.3775, 0.0445], ["Ge", 0.8752, 0.1139, 0.0411], ["Ge", 0.6249, 0.8721, 0.0389], ["Ge", 0.8786, 0.6176, 0.0455], ["Ge", 0.9948, 0.2654, 0.0061], ["Ge", 0.2615, 0.9867, 0.9961], ["Ge", 0.9893, 0.7601, 0.0037], ["Ge", 0.2675, 0.4842, 0.0031], ["Ge", 0.4769, 0.2811, 0.0007], ["Ge", 0.7738, 0.9676, 0.9925], ["Ge", 0.4684, 0.7721, 0.9975], ["Ge", 0.7732, 0.4786, 0.0008], ["O", 0.8987, 0.4354, 0.8984], ["Ti", 0.9967, 0.0516, 0.6131], ["O", 0.4917, 0.5361, 0.6696], ["O", 0.1171, 0.1432, 0.6432], ["Ti", 0.0824, 0.1082, 0.8011], ["Al", 0.1799, 0.6479, 0.6166], ["O", 0.6241, 0.1373, 0.4614], ["O", 0.8958, 0.6463, 0.5865], ["O", 0.6451, 0.4362, 0.8935], ["O", 0.3643, 0.2135, 0.5759], ["O", 0.7989, 0.5266, 0.6759], ["Ti", 0.144, 0.5206, 0.8156], ["O", 0.4071, 0.7282, 0.7241], ["O", 0.3341, 0.0552, 0.6302], ["O", 0.0723, 0.7174, 0.6504], ["Ti", 0.1257, 0.8848, 0.5501], ["O", 0.956, 0.1661, 0.8932], ["Al", 0.531, 0.4405, 0.8555], ["Al", 0.8711, 0.413, 0.5191], ["Ti", 0.5114, 0.3716, 0.6679], ["O", 0.8888, 0.1411, 0.5865], ["Al", 0.6087, 0.2899, 0.9102], ["O", 0.2401, 0.1535, 0.8071], ["O", 0.5053, 0.698, 0.9505], ["Ti", 0.2764, 0.2883, 0.7612], ["O", 0.4335, 0.8477, 0.7849], ["Al", 0.774, 0.5358, 0.8997], ["O", 0.8136, 0.3791, 0.7766], ["O", 0.0492, 0.2483, 0.954], ["O", 0.5483, 0.2362, 0.9558], ["Ti", 0.9009, 0.6798, 0.8392], ["Al", 0.9336, 0.7997, 0.9173], ["O", 0.1639, 0.3765, 0.7936], ["O", 0.6962, 0.7756, 0.5043], ["O", 0.9349, 0.4107, 0.6302], ["O", 0.3217, 0.7054, 0.62], ["Ti", 0.1531, 0.6353, 0.915], ["Al", 0.8845, 0.9102, 0.7753], ["O", 0.0044, 0.5944, 0.8064], ["O", 0.2451, 0.8571, 0.8217], ["O", 0.5945, 0.4363, 0.804], ["O", 0.6655, 0.1956, 0.7795], ["O", 0.5191, 0.9642, 0.5814], ["O", 0.8421, 0.0488, 0.7498], ["Al", 0.1023, 0.8884, 0.8424], ["O", 0.8494, 0.8043, 0.8129], ["O", 0.096, 0.3522, 0.6844], ["O", 0.1679, 0.8407, 0.4986], ["O", 0.0412, 0.7273, 0.9511], ["Al", 0.7356, 0.5007, 0.7944], ["O", 0.6219, 0.1792, 0.5715], ["Ti", 0.7628, 0.4558, 0.6133], ["O", 0.7916, 0.2604, 0.5004], ["O", 0.3677, 0.481, 0.5622], ["O", 0.7751, 0.5659, 0.8417], ["O", 0.2443, 0.5941, 0.6828], ["O", 0.1489, 0.5293, 0.8731], ["O", 0.3705, 0.3843, 0.9817], ["Ti", 0.4021, 0.0906, 0.6817], ["Al", 0.1152, 0.669, 0.7018], ["O", 0.4811, 0.7359, 0.5524], ["Ti", 0.7667, 0.1705, 0.5501], ["O", 0.843, 0.8958, 0.4531], ["Ti", 0.8989, 0.2993, 0.9223], ["Ti", 0.9971, 0.6371, 0.5329], ["O", 0.008, 0.4656, 0.5468], ["Al", 0.2242, 0.1456, 0.5999], ["O", 0.4129, 0.2865, 0.7931], ["O", 0.1662, 0.2939, 0.585], ["O", 0.4918, 0.2894, 0.8706], ["O", 0.833, 0.5712, 0.5147], ["O", 0.942, 0.0537, 0.671], ["O", 0.1568, 0.1615, 0.4681], ["O", 0.7358, 0.0464, 0.845], ["O", 0.7113, 0.9674, 0.6642], ["O", 0.3527, 0.3552, 0.4647], ["O", 0.5107, 0.1834, 0.6509], ["Ti", 0.4007, 0.928, 0.8379], ["Al", 0.2326, 0.4347, 0.6743], ["Ti", 0.789, 0.6832, 0.7098], ["O", 0.0421, 0.7667, 0.8709], ["Ti", 0.0419, 0.1939, 0.6931], ["O", 0.3485, 0.3646, 0.6433], ["O", 0.1118, 0.0354, 0.8608], ["O", 0.8477, 0.683, 0.8981], ["O", 0.2724, 0.8786, 0.5712], ["Al", 0.9462, 0.7568, 0.6212], ["O", 0.2339, 0.2316, 0.8868], ["O", 0.8778, 0.8495, 0.9763], ["O", 0.3215, 0.1687, 0.7183], ["O", 0.7533, 0.2313, 0.9104], ["O", 0.9102, 0.939, 0.8974], ["O", 0.9302, 0.7853, 0.5253], ["O", 0.1949, 0.5451, 0.9594], ["Ti", 0.5373, 0.8539, 0.7389], ["Ti", 0.6715, 0.8306, 0.6418], ["O", 0.3, 0.3981, 0.7237], ["O", 0.367, 0.8811, 0.9789], ["O", 0.8182, 0.7576, 0.6519], ["O", 0.2799, 0.723, 0.9063], ["O", 0.4752, 0.9664, 0.7065], ["O", 0.0744, 0.6193, 0.4758], ["O", 0.9852, 0.8934, 0.5986], ["O", 0.1149, 0.7011, 0.5681], ["Al", 0.6358, 0.0542, 0.8031], ["O", 0.5197, 0.9491, 0.4981], ["Al", 0.5568, 0.3096, 0.7732], ["O", 0.0272, 0.9489, 0.7959], ["O", 0.3464, 0.0409, 0.8756], ["O", 0.4532, 0.5668, 0.8678], ["Ti", 0.8362, 0.2281, 0.7664], ["O", 0.5552, 0.3381, 0.7194], ["O", 0.7976, 0.3628, 0.5668], ["O", 0.6992, 0.8199, 0.5819], ["O", 0.3001, 0.6481, 0.498], ["O", 0.1655, 0.7729, 0.7376], ["O", 0.0001, 0.0088, 0.5046], ["O", 0.4871, 0.0615, 0.8188], ["O", 0.6451, 0.3739, 0.6355], ["O", 0.647, 0.7571, 0.7024], ["O", 0.7311, 0.0196, 0.9436], ["O", 0.7552, 0.6118, 0.757], ["Al", 0.3087, 0.3635, 0.5887], ["Ti", 0.4089, 0.6664, 0.6712], ["Ti", 0.488, 0.1245, 0.5964], ["Ti", 0.2895, 0.7557, 0.7719], ["O", 0.0022, 0.5672, 0.7124], ["O", 0.9329, 0.4001, 0.4684], ["Ti", 0.4131, 0.8269, 0.5909], ["O", 0.8712, 0.3542, 0.9835], ["O", 0.6782, 0.5716, 0.5844], ["O", 0.8987, 0.2747, 0.7108], ["Ti", 0.814, 0.0622, 0.8937], ["Al", 0.8316, 0.9783, 0.6994], ["O", 0.7435, 0.5502, 0.955], ["Ti", 0.3591, 0.1813, 0.8497], ["Ti", 0.9326, 0.4381, 0.6891], ["O", 0.4835, 0.8282, 0.8698], ["O", 0.7553, 0.0057, 0.531], ["Ti", 0.4193, 0.5952, 0.5283], ["O", 0.9508, 0.1967, 0.8054], ["O", 0.5066, 0.7885, 0.6418], ["O", 0.1669, 0.494, 0.6185], ["Ti", 0.4367, 0.6975, 0.8984], ["O", 0.8699, 0.8374, 0.7251], ["O", 0.1274, 0.0475, 0.5736], ["O", 0.6476, 0.9304, 0.769], ["Al", 0.8727, 0.9216, 0.506], ["Ti", 0.1265, 0.1344, 0.9088], ["O", 0.2636, 0.6152, 0.795], ["Al", 0.6237, 0.9045, 0.537], ["O", 0.1838, 0.039, 0.9516], ["Ti", 0.7569, 0.6753, 0.5527], ["Al", 0.0583, 0.4043, 0.5946], ["O", 0.1002, 0.1477, 0.742], ["O", 0.5169, 0.5286, 0.49]]}, "definitions": "The barrier for holes is the channel's valence edge less the insulator's, and that for electrons is the insulator's conduction edge less the channel's. By our own rule, the glass's valence edge passes over one filled level for every 20 anions, which in oxides usually puts it 0.2 to 0.7 eV under the highest, and with nitrogen can put it further. Its conduction edge passes over up to as many empty levels that are spread over fewer than ten atoms.", "run_times": ["r²SCAN and HSE06 on the channel's crystal in our DFT code (8 atoms): 44 s on 16 vCPUs (Intel Xeon).", "melt, quench and vibrations of the glass with PET-MAD, 6 runs (112 atoms): 2,667 to 2,996 s each on 4 vCPUs (AMD EPYC).", "r²SCAN relaxation of the glass in our DFT code, 6 runs (112 atoms): 187 to 575 s each on 16 vCPUs (AMD EPYC, Intel Xeon).", "levels of the glass in our DFT code, once with HSE06 and twice with dielectric-dependent PBE0, 6 runs (112 atoms): 313 to 1,207 s each on 16 vCPUs (AMD EPYC, Intel Xeon).", "melt and quench of the insulator on the channel with PET-MAD, 10 runs (244 atoms): 1,110 to 1,631 s each on 16 vCPUs (AMD EPYC, Intel Xeon).", "r²SCAN relaxation of the stack in our DFT code, 10 runs (244 atoms): 225 to 374 s each on 16 vCPUs (AMD EPYC, Intel Xeon)."]}